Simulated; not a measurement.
{"formula": "Li2BaNb2O7", "space_group": "C2/m", "property": "spin–orbit splittings at the band edges", "method": {"name": "r²SCAN with spin–orbit coupling", "program": "dft", "known_error": "In our tests on 11 semiconductors with no atom heavier than tellurium, r²SCAN's split-off energies were typically 5% under the measured ones (in Carrier and Wei, arXiv:cond-mat/0403409), while its gaps are usually too narrow, and its spin splittings have had only one test against measurement (Sakano et al., arXiv:1205.3005)."}, "notes": ["The bands, and so the gap, were made self-consistent with spin–orbit coupling, with no atom moved.", "The crystal has an inversion, which with time reversal keeps every level twofold, so no band's spins are split.", "Coordinates of k are in the reciprocal axes of the conventional cell.", "The remaining notes are on the crystal's structure and ground state.", "The gap in r²SCAN is typically 20 to 30% too narrow, by our tests."], "values": {"r²SCAN_gap_without_the_coupling_eV": 2.33, "r²SCAN_gap_with_the_coupling_eV": 2.33, "valence_top_at": "zone-boundary point k = (1, 0, −0.5)", "conduction_bottom_at": "Γ", "valence_spin_splitting_meV": 0, "valence_spin_splitting_coefficient_α_eV_Å": 0, "conduction_spin_splitting_meV": 0, "conduction_spin_splitting_coefficient_α_eV_Å": 0}, "structure": {"cell": {"a": 5.674, "b": 5.672, "c": 9.389, "beta": 107.26}, "sites": [["Li", "4g", 0, 0.2459, 0], ["Ba", "2c", 0, 0, 0.5], ["Nb", "4i", 0.395, 0, 0.2599], ["O", "2d", 0, 0.5, 0.5], ["O", "4i", 0.2766, 0, 0.0538], ["O", "8j", 0.1358, 0.2498, 0.2759]], "relaxed_in": "r²SCAN", "starting_structure": "a calculated one from the Alexandria database"}, "ground_state": {"method": "r²SCAN", "program": "dft", "energy_above_hull_meV_per_atom": 18, "magnetic_order": "none"}, "notes_on_the_results": {"notes": ["Without the coupling, neither edge is a threefold level that lies clear of the other bands, so no split-off energy is given."]}, "run_times": {"this_property": ["r²SCAN+SOC single point with band energies (12 atoms, 75 k-points, with a search for the band edges over many further k-points): 11 s on 16 vCPUs (Intel Xeon)."]}}